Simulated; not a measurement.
{"formula": "Zr4FeCoP2", "space_group": "Pm", "property": "relaxed structure and formation energy", "method": {"name": "r²SCAN", "program": "dft", "known_error": "On magnetic metals in our tests, it missed measured formation enthalpies by 0.08 eV per atom and volumes by 2% on average. Its competing phases and elements may have used any of our builds. Put on one zero, their energies agreed within 0.13 meV per atom in nine of ten, but about one magnetic run in fifty ended in another state."}, "notes": ["A learned potential took the relaxation's first steps, and DFT finished it. No distortion of lower symmetry was looked for, except any that an order of spins or orbitals brings, so the crystal may be unstable against one.", "The hull is built from a list of measured and predicted phases of these elements, in the same method. Most of those were relaxed by a learned potential and then loosely by DFT, which in a few left the potential's cell as it was.", "In our tests the cohesive energies of 22 transition metals missed by 0.4 eV per atom on average, and a compound carries its elements' errors in proportion.", "The states at the Fermi level are averaged over about 0.1 eV.", "A label such as Zr1 counts that element's sites, in the structure's order.", "Our list of phases has no other structure of this formula, so none was compared.", "r²SCAN puts the magnetic metals Cr, Fe and Co too low in energy beside many of their compounds, so one that has been made can seem unstable, most of all where that element is among its competing phases. In our tests, the formation energies of CoSb, Co₂P, Zr₂Co, HfCo₂, FeGe, FeSi and Cr₃Si lay about 0.1 to 0.2 eV per atom above measured ones, but those of Pt's alloys with Cr or Fe (CrPt₃, FePt, FePt₃ and Fe₃Pt) lay about as far below.", "r²SCAN can give a metal moments that are too large, or that the real one lacks, and can choose the wrong order."], "values": {"formation_energy_eV_per_atom": -0.888, "energy_above_hull_meV_per_atom": 75, "cohesive_energy_eV_per_atom": 5.75, "band_gap_eV": 0.0, "states_at_fermi_level_per_eV_per_atom": 0.54, "unenhanced_sommerfeld_coefficient_mJ_per_K2_per_mol_of_atoms": 1.28, "density_g_per_cm3": 6.66, "volume_Å3_per_atom": 16.87, "magnetic_order": "antiferromagnetic", "kind_of_order_is_decided_in_this_method": true, "net_moment_μB_per_formula_unit": 0.0, "dimensions_of_bonding": 3, "is_polar": true, "nearest_neighbours_Å": {"Co–P": 2.31, "Fe–P": 2.35, "Zr–Co": 2.64, "Zr–Fe": 2.67}, "neighbours": {"Zr1": "2 Co at 2.64 Å, 3 P (2 at 2.77 and 1 at 2.79 Å), 2 Fe at 2.77 and 2.95 Å and 9 Zr at 3.30 to 3.62 Å", "Zr2": "2 Co at 2.66 Å, 4 P (2 at 2.75 and 2 at 2.80 Å), 1 Fe at 2.92 Å and 9 Zr at 3.31 to 3.62 Å", "Zr3": "2 Fe at 2.67 Å, 4 P (2 at 2.71, 1 at 2.78 and 1 at 2.85 Å), 1 Co at 2.87 Å and 8 Zr at 3.35 to 3.61 Å", "Zr4": "2 Fe at 2.71 Å, 3 P (2 at 2.72 and 1 at 2.89 Å), 2 Co at 2.78 and 2.87 Å and 8 Zr at 3.30 to 3.61 Å", "Fe": "2 P at 2.35 Å (101° apart) and 7 Zr at 2.67 to 2.95 Å", "Co": "2 P at 2.31 Å (103° apart) and 7 Zr at 2.64 to 2.87 Å", "P1": "2 Co at 2.31 Å (103° apart) and 7 Zr at 2.71 to 2.80 Å", "P2": "2 Fe at 2.35 Å (101° apart) and 7 Zr at 2.75 to 2.89 Å"}, "shortest_distances_of_other_pairs_Å": {"Fe–Fe": 3.61, "Co–Co": 3.61}, "lowest_mixture_of_other_formulas": [{"formula": "Zr3P2", "space_group": "Pnma", "share_of_atoms": 0.625, "formation_energy_eV_per_atom": -1.387, "structure_is_by_analogy": true}, {"formula": "ZrCo", "space_group": "Pm-3m", "share_of_atoms": 0.167, "formation_energy_eV_per_atom": -0.318, "structure_is_from": "the Materials Project"}, {"formula": "ZrFe2", "space_group": "Fd-3m", "share_of_atoms": 0.125, "formation_energy_eV_per_atom": -0.199, "structure_is_from": "the Materials Project"}, {"formula": "FeCo", "space_group": "Pm-3m", "share_of_atoms": 0.083, "formation_energy_eV_per_atom": -0.219, "structure_is_from": "the Materials Project"}], "energy_above_that_mixture_meV_per_atom": 75}, "structure": {"cell": {"a": 5.285, "b": 3.613, "c": 7.52, "beta": 109.96}, "sites": [["Zr", "1a", 0, 0, 0], ["Zr", "1a", 0.4789, 0, 0.4781], ["Zr", "1b", 0.0622, 0.5, 0.6336], ["Zr", "1b", 0.5552, 0.5, 0.1317], ["Fe", "1a", 0.4069, 0, 0.8459], ["Co", "1b", 0.1327, 0.5, 0.2718], ["P", "1a", 0.9162, 0, 0.3471], ["P", "1b", 0.6364, 0.5, 0.7712]], "relaxed_in": "r²SCAN", "before_relaxation": {"source": "a calculated one from the Open Quantum Materials Database", "space_group": "Pm", "cell": {"a": 5.268, "b": 3.65, "c": 7.434, "beta": 110.26}, "sites": [["Zr", "1a", 0, 0, 0], ["Zr", "1a", 0.4809, 0, 0.4843], ["Zr", "1b", 0.0697, 0.5, 0.6492], ["Zr", "1b", 0.5473, 0.5, 0.1268], ["Fe", "1a", 0.4138, 0, 0.8536], ["Co", "1b", 0.1299, 0.5, 0.279], ["P", "1a", 0.917, 0, 0.3535], ["P", "1b", 0.6342, 0.5, 0.7764]]}}, "notes_on_the_results": {"notes": ["Through their 3 P, Zr1 and Zr4 each share edges with 3 Zr, and corners with 12 Zr (Zr–P–Zr 73 to 152°). Through their 4 P, Zr2 and Zr3 each share edges with 5 Zr, and corners with 14 Zr (Zr–P–Zr 73 to 152°). That count leaves out Fe and Co.", "The formation energy is relative to ω-Zr (lower in r²SCAN than its usual form), ferromagnetic bcc Fe, ferromagnetic fcc Co (lower in r²SCAN than its usual form) and black P (measured enthalpies usually start from red P or else from white P, which lies higher)."]}, "run_times": {"relaxation_and_ground_state": ["The learned potential PET-OMat, first guess at the structure, which DFT may not use (8 atoms): 8 s on 4 vCPUs (Intel Xeon).", "r²SCAN single point, 2 runs (8 atoms): 19 s (80 k-points, spin-polarised) and 21 s (324 k-points, light settings) on 4 vCPUs (AMD EPYC).", "r²SCAN single point, 23 runs (spin-polarised): from 12 s (8 atoms, 336 k-points, light settings) to 82 s (32 atoms, 90 k-points, light settings) on 16 vCPUs (AMD EPYC), summing to 12 min.", "r²SCAN relaxation, 4 runs (spin-polarised): from 30 s (16 atoms, 140 k-points, 4 steps) to 3.6 min (32 atoms, 80 k-points, 6 steps) on 16 vCPUs (AMD EPYC), summing to 5.6 min.", "r²SCAN single point, 2 runs (8 atoms, 288 k-points, spin-polarised, light settings): 1.8 to 2.4 min each on 16 vCPUs (AMD EPYC).", "r²SCAN single point with band energies (16 atoms, 336 k-points, bands at 244 k-points, spin-polarised): 76 s on 16 vCPUs (AMD EPYC).", "Together these used 6.2 vCPU-hours."]}}